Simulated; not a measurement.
{"material": "amorphous SiO₂/largely crystalline HfO₂ with an oxide layer of 75% Gd and 25% Ge", "family": "dipole layers between amorphous silica and largely crystalline hafnia", "design": {"dopant": "Ge", "codopant": "Gd", "share": 75}, "added_cations_1e14_per_cm2": {"Gd": 5.44, "Ge": 1.81}, "method": "Learned potentials made this structure. NEP89 quenched the two films, and PET-MAD relaxed them, and then, with every mass set to 25 u, melted the middle of the stack at 5000 K, held it at 3200 K for 4.5 ps, cooled it to 1400 K in 9 ps and then to 100 K, and relaxed it. r²SCAN in VASP at 420 eV (PAW, Γ point, dipole correction) then relaxed it for up to 12 steps, towards 0.12 eV/Å. Atoms tagged 0 stayed where the potentials put them, and those tagged 2 moved as one body. A threshold shift is the vacuum step of a blank, which is the same stack with a layer of HfO₂, less this stack's. The learned potential is poor for open 4f shells, so it melted Y in place of Gd, and only the DFT relaxation tells the two apart. There Gd is trivalent, with its 4f electrons held in the core, so their levels are left out of the gap. Our DFT code has no PAW file of Eu, Gd or Yb with 4f in the core, so VASP calculated these cells. The undoped ones are our DFT code's.", "check_against_measurements": "This method missed its check: for six elements, differences between mean shifts were 0.32 V off, where 0.25 was allowed and predicting no change gives 0.44. That supports a large change's direction, and not its size. The other quantities are unchecked. Measured with Gd alone, in other stacks: about −0.35 V from a cap of unknown dose, though +0.11 V without the gate's silicon overlayer (Caraveo-Frescas et al., Applied Physics Letters, 2012). No measured shift was compared for Ge.", "limits": "There is no silicon channel, gate metal or fixed charge, and the layer was put at the interface by hand. The potentials have no explicit long-range electrostatics. PET-MAD's energies favour large dipoles more than r²SCAN's do, so it probably exaggerates differences between layers. The slab's free faces can set its gap. The melt's height is fixed by an assumed volume for each oxide, which the added thickness mostly repeats.", "note": "This is one small glass. Its step scatters from glass to glass by 0.6 to 1.2 V, depending on the layer, so only the mean of many is a prediction. A state's shares are of its weight inside VASP's PAW spheres, and another division would give other shares.", "zero_of_the_shifts": "The blank only adds HfO₂ to HfO₂, which should shift nothing, yet its vacuum step lies 0.26 ± 0.05 V from that of the stack with no layer, for an unknown cause. So the zero of these shifts is unsure by about that much, and those from the blank were mostly more negative than the measured ones.", "threshold_shift_of_all_cells_V": {"mean": -0.382, "standard_error": 0.074, "cells": 127, "mean_from_the_stack_with_no_layer": -0.122}, "r2SCAN": {"vacuum_step_hafnia_less_silica_eV": -0.253, "slab_gap_eV": 3.716, "highest_filled_state_shares": {"O": 0.94, "Si": 0.0, "Hf": 0.05, "Gd": 0.0, "Ge": 0.0}, "lowest_empty_state_shares": {"O": 0.33, "Si": 0.03, "Hf": 0.2, "Gd": 0.34, "Ge": 0.11}, "threshold_shift_V": -1.037, "largest_force_left_eV_per_angstrom": 0.143, "dopants": {"Gd": {"effective_coordination_number": 5.31, "oxygen_bond_angstrom": 2.261, "share_of_its_oxygens_on_Si": 0.33, "share_of_its_oxygens_on_Hf": 0.67}, "Ge": {"effective_coordination_number": 3.97, "oxygen_bond_angstrom": 1.759, "share_of_its_oxygens_on_Si": 0.5, "share_of_its_oxygens_on_Hf": 0.25}}, "Si_O_Si_bridges": 42, "oxygens_on_one_Si": 12, "O_O_bonds": 0}, "structure_from_the_learned_potentials": {"cell_angstrom": [10.5, 10.5, 29.0], "elements": "O O O Si O Si Si Si Si O O O Si O O Si O O Si O Si O O Si O Si O Si O Si O O O O O Si O O Si O Si O O O O O O Si O O O O O O O Si O Si Si Si Si O Si O O O O O Si O O O O Hf O Hf Hf O O O O O O O O O Hf Hf O O O Hf O Hf O O O O Hf O Hf O O O Hf O Hf Hf O O O O Hf Hf Hf O Hf Hf O Hf O O O Hf Hf Hf O O O Hf O Hf O O O O O O O O Hf O O O Gd Gd Ge O O Ge O Gd O O O O O O O O Gd Gd O Gd O", "tags": "101001111001011111000011000010001111110101010010000100011110101101010100221221221222211121211122222122112111212212211112111122121221112121111222111111111111111111111", "positions_angstrom": [[2.23, 4.829, 10.437], [8.64, 5.703, 7.442], [2.181, 9.798, 9.121], [5.654, 4.928, 6.632], [6.681, 10.021, 8.742], [5.354, 0.365, 8.518], [6.926, 9.774, 16.555], [2.353, 3.823, 11.717], [1.332, 4.671, 9.077], [6.353, 4.644, 8.079], [8.553, 8.902, 7.324], [8.044, 10.019, 11.829], [1.719, 0.686, 8.423], [5.23, 1.108, 12.51], [5.556, 5.841, 10.725], [9.375, 0.189, 11.042], [4.796, 0.957, 9.924], [9.272, 1.81, 10.829], [2.967, 1.622, 5.854], [2.766, 3.223, 5.543], [8.082, 9.222, 8.821], [2.188, 3.916, 7.912], [7.874, 8.03, 9.918], [0.177, 2.539, 10.451], [8.873, 7.211, 5.295], [7.969, 4.474, 8.289], [9.904, 9.843, 5.283], [2.728, 4.519, 6.496], [7.173, 4.81, 12.499], [0.227, 0.651, 5.824], [0.451, 7.987, 6.664], [4.494, 1.259, 5.36], [6.001, 3.14, 10.88], [9.298, 10.06, 9.559], [7.935, 4.61, 9.92], [3.37, 8.751, 8.733], [1.236, 1.605, 9.654], [6.005, 8.251, 11.738], [8.563, 2.838, 5.901], [0.196, 10.495, 11.936], [8.208, 5.837, 5.871], [4.057, 1.548, 14.793], [2.876, 1.287, 7.448], [3.48, 2.701, 11.428], [8.455, 3.114, 7.515], [5.592, 3.574, 5.767], [0.924, 3.031, 11.808], [9.53, 8.482, 6.11], [0.432, 0.506, 7.44], [6.58, 5.996, 5.824], [1.726, 0.815, 5.162], [4.134, 8.026, 9.945], [4.114, 5.325, 6.758], [0.811, 6.047, 8.451], [7.326, 1.817, 5.486], [7.59, 8.345, 11.497], [3.721, 7.064, 12.357], [4.151, 0.445, 13.634], [4.802, 7.243, 11.206], [1.43, 6.865, 7.199], [4.896, 2.011, 11.138], [1.761, 5.754, 6.048], [6.66, 4.649, 10.975], [10.498, 3.83, 9.483], [8.563, 4.352, 5.215], [2.634, 4.465, 13.166], [5.712, 1.647, 7.599], [4.405, 9.7, 7.91], [5.797, 2.002, 6.028], [8.434, 7.526, 12.55], [2.737, 7.598, 7.829], [9.898, 2.016, 5.52], [8.189, 3.032, 22.025], [9.663, 10.031, 23.409], [0.32, 3.683, 15.598], [9.665, 3.032, 23.41], [1.826, 8.281, 22.306], [6.888, 8.348, 20.175], [0.459, 4.78, 23.777], [2.939, 6.531, 22.022], [6.381, 0.698, 15.974], [5.66, 6.533, 21.828], [8.518, 1.283, 23.838], [3.266, 4.782, 23.836], [8.187, 6.535, 22.026], [9.246, 2.985, 17.826], [5.749, 2.727, 19.661], [10.116, 1.95, 16.256], [0.458, 8.282, 23.78], [3.862, 3.438, 19.464], [5.659, 10.032, 21.829], [2.808, 1.671, 18.39], [4.225, 6.437, 18.818], [0.271, 6.636, 19.645], [0.412, 3.031, 21.822], [5.707, 1.281, 23.785], [2.941, 3.032, 22.021], [8.518, 8.284, 23.838], [4.413, 3.03, 23.412], [4.896, 1.399, 18.331], [7.076, 1.283, 22.313], [3.265, 1.282, 23.835], [0.637, 6.637, 14.782], [9.589, 0.957, 19.779], [7.078, 4.782, 22.312], [0.868, 0.996, 17.504], [2.823, 4.83, 18.457], [8.159, 9.984, 19.732], [0.41, 10.03, 21.823], [6.769, 4.701, 20.127], [0.41, 6.532, 21.823], [8.519, 4.784, 23.837], [6.021, 6.6, 19.651], [7.074, 8.283, 22.315], [1.828, 4.78, 22.306], [8.54, 5.792, 15.246], [6.891, 5.284, 14.384], [0.459, 5.512, 16.352], [9.521, 4.61, 19.947], [4.41, 10.031, 23.413], [9.642, 8.531, 19.589], [6.539, 3.39, 17.896], [1.707, 5.119, 20.125], [8.189, 4.695, 18.413], [1.827, 1.282, 22.306], [9.663, 6.532, 23.409], [9.693, 5.997, 17.857], [5.707, 4.781, 23.782], [1.376, 3.419, 18.236], [4.41, 6.53, 23.412], [5.662, 3.031, 21.828], [5.417, 2.383, 16.512], [6.971, 1.21, 20.211], [7.042, 6.29, 18.063], [3.265, 8.282, 23.834], [2.753, 10.432, 13.037], [0.458, 1.282, 23.777], [2.825, 10.15, 18.443], [5.126, 9.682, 14.086], [5.602, 8.811, 16.825], [10.487, 2.814, 19.634], [2.938, 10.032, 22.022], [8.187, 10.033, 22.025], [5.706, 8.282, 23.787], [7.28, 0.483, 13.896], [2.718, 6.518, 14.155], [4.998, 8.31, 15.221], [1.036, 1.473, 14.551], [3.331, 8.083, 15.66], [1.029, 0.068, 13.524], [1.716, 1.536, 20.139], [9.301, 7.78, 14.46], [6.074, 3.682, 15.125], [1.731, 8.089, 20.077], [0.333, 9.265, 14.349], [7.629, 9.143, 15.21], [7.866, 9.986, 17.794], [5.531, 6.773, 14.621], [2.506, 5.183, 16.068], [8.785, 1.373, 14.931], [0.819, 10.036, 19.516], [3.167, 8.155, 17.954], [1.566, 6.583, 17.935], [2.426, 3.152, 14.969], [3.516, 2.975, 16.876]]}, "structure_after_r2SCAN": {"cell_angstrom": [10.5, 10.5, 29.0], "elements": "O O O Si O Si Si Si Si O O O Si O O Si O O Si O Si O O Si O Si O Si O Si O O O O O Si O O Si O Si O O O O O O Si O O O O O O O Si O Si Si Si Si O Si O O O O O Si O O O O Hf O Hf Hf O O O O O O O O O Hf Hf O O O Hf O Hf O O O O Hf O Hf O O O Hf O Hf Hf O O O O Hf Hf Hf O Hf Hf O Hf O O O Hf Hf Hf O O O Hf O Hf O O O O O O O O Hf O O O Gd Gd Ge O O Ge O Gd O O O O O O O O Gd Gd O Gd O", "tags": "101001111001011111000011000010001111110101010010000100011110101101010100221221221222211121211122222122112111212212211112111122121221112121111222111111111111111111111", "positions_angstrom": [[2.264, 4.815, 10.401], [8.64, 5.703, 7.442], [2.206, 9.794, 9.1], [5.654, 4.928, 6.632], [6.681, 10.021, 8.742], [5.346, 0.343, 8.481], [7.08, 9.52, 16.393], [2.404, 3.83, 11.688], [1.326, 4.664, 9.074], [6.353, 4.644, 8.079], [8.553, 8.902, 7.324], [8.092, 9.896, 11.783], [1.719, 0.686, 8.423], [5.312, 0.996, 12.367], [5.558, 5.785, 10.669], [9.438, 0.09, 11.049], [4.715, 0.929, 9.85], [9.345, 1.725, 10.914], [2.967, 1.622, 5.854], [2.766, 3.223, 5.543], [8.082, 9.222, 8.821], [2.188, 3.916, 7.912], [7.884, 7.978, 9.836], [0.204, 2.513, 10.487], [8.873, 7.211, 5.295], [7.969, 4.474, 8.289], [9.904, 9.843, 5.283], [2.728, 4.519, 6.496], [7.156, 4.671, 12.441], [0.227, 0.651, 5.824], [0.451, 7.987, 6.664], [4.494, 1.259, 5.36], [5.987, 3.084, 10.752], [9.316, 10.043, 9.536], [7.954, 4.576, 9.909], [3.397, 8.746, 8.714], [1.251, 1.582, 9.672], [6.073, 8.15, 11.703], [8.563, 2.838, 5.901], [0.23, 10.301, 11.941], [8.208, 5.837, 5.871], [4.186, 1.325, 14.66], [2.876, 1.287, 7.448], [3.51, 2.667, 11.46], [8.455, 3.114, 7.515], [5.592, 3.574, 5.767], [0.977, 3.025, 11.82], [9.53, 8.482, 6.11], [0.432, 0.506, 7.44], [6.58, 5.996, 5.824], [1.726, 0.815, 5.162], [4.214, 8.025, 9.887], [4.114, 5.325, 6.758], [0.811, 6.047, 8.451], [7.326, 1.817, 5.486], [7.649, 8.238, 11.432], [3.726, 7.055, 12.272], [4.278, 0.252, 13.474], [4.835, 7.203, 11.156], [1.43, 6.865, 7.199], [4.896, 1.957, 11.074], [1.761, 5.754, 6.048], [6.647, 4.586, 10.922], [10.511, 3.798, 9.503], [8.563, 4.352, 5.215], [2.699, 4.498, 13.108], [5.712, 1.647, 7.599], [4.412, 9.682, 7.845], [5.797, 2.002, 6.028], [8.562, 7.37, 12.37], [2.737, 7.598, 7.829], [9.898, 2.016, 5.52], [8.177, 2.692, 21.847], [9.65, 9.691, 23.231], [0.409, 3.347, 15.398], [9.652, 2.691, 23.231], [1.813, 7.94, 22.128], [6.887, 8.022, 19.998], [0.446, 4.439, 23.599], [2.926, 6.19, 21.844], [6.516, 0.474, 15.917], [5.647, 6.192, 21.65], [8.505, 0.942, 23.66], [3.254, 4.441, 23.658], [8.174, 6.194, 21.848], [9.292, 2.701, 17.644], [5.755, 2.4, 19.515], [10.254, 1.656, 16.161], [0.445, 7.941, 23.602], [3.871, 3.095, 19.305], [5.646, 9.691, 21.65], [2.83, 1.351, 18.238], [4.248, 6.057, 18.701], [0.252, 6.302, 19.514], [0.4, 2.69, 21.643], [5.694, 0.94, 23.607], [2.928, 2.691, 21.843], [8.506, 7.943, 23.66], [4.4, 2.69, 23.234], [4.911, 1.094, 18.166], [7.063, 0.942, 22.135], [3.253, 0.942, 23.657], [0.507, 6.216, 14.771], [9.581, 0.674, 19.626], [7.065, 4.442, 22.134], [0.938, 0.636, 17.381], [2.847, 4.491, 18.312], [8.167, 9.658, 19.589], [0.397, 9.69, 21.644], [6.772, 4.364, 19.974], [0.398, 6.191, 21.645], [8.506, 4.444, 23.659], [6.043, 6.259, 19.501], [7.061, 7.942, 22.137], [1.815, 4.439, 22.128], [8.443, 5.604, 15.094], [6.819, 5.039, 14.324], [0.509, 5.108, 16.322], [9.5, 4.273, 19.814], [4.397, 9.69, 23.234], [9.634, 8.174, 19.471], [6.558, 3.069, 17.769], [1.677, 4.723, 19.972], [8.19, 4.352, 18.277], [1.814, 0.941, 22.128], [9.65, 6.191, 23.231], [9.689, 5.664, 17.741], [5.695, 4.44, 23.604], [1.363, 3.109, 18.037], [4.398, 6.19, 23.234], [5.649, 2.69, 21.65], [5.432, 2.085, 16.398], [6.957, 0.863, 20.035], [7.042, 5.932, 17.911], [3.252, 7.941, 23.656], [2.916, 10.291, 12.78], [0.445, 0.942, 23.599], [2.897, 9.852, 18.373], [5.218, 9.492, 13.967], [5.78, 8.54, 16.654], [10.514, 2.515, 19.505], [2.925, 9.691, 21.844], [8.174, 9.692, 21.847], [5.693, 7.941, 23.609], [7.327, 0.472, 13.805], [2.505, 6.634, 14.021], [5.055, 8.104, 15.091], [1.214, 1.016, 14.54], [3.395, 7.944, 15.596], [1.248, -0.311, 13.416], [1.722, 1.246, 19.971], [9.354, 7.527, 14.332], [6.205, 3.304, 14.988], [1.736, 7.738, 19.925], [0.918, 8.584, 13.965], [7.758, 8.995, 14.998], [8.037, 9.655, 17.632], [5.529, 6.551, 14.498], [2.536, 4.938, 15.999], [9.008, 1.03, 14.813], [0.822, 9.722, 19.348], [3.172, 7.819, 17.887], [1.562, 6.234, 17.859], [2.511, 2.96, 14.77], [3.537, 2.706, 16.736]]}, "run_times": ["melt and quench of 2 cells with the learned potential PET-MAD, 64 runs (165 atoms): 3,140 to 6,475 s each on 4 vCPUs (AMD EPYC, Intel Xeon).", "r²SCAN relaxation in VASP, 128 runs (165 atoms): 1,196 to 7,557 s each on 16 vCPUs (AMD EPYC, Intel Xeon).", "HSE06 single point in VASP, 4 runs (165 atoms): 1,632 to 2,377 s each on 16 vCPUs (AMD EPYC)."]}